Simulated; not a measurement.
{"step": "CH2* → CH* + H*", "face": "Cu(111)", "about": "Part of a network of reactions for the thermal atomic layer deposition of Cu on itself. The slab was cut from the crystal at rev-vdW-DF2's lattice (a = 3.608 Å), and is 6.2 Å thick, with its lowest 50% of atoms held. In rev-vdW-DF2's tests of this slab with Cl, CO and an adatom, a finer k-mesh than the energies' moved an energy of adsorption by up to 0.02 eV (1.4%), a wider cell (where the site was the same) by 0.03 eV (2.2%), and more held layers by 0.04 eV (3.0%), where the percentages are of those energies' mean size.", "method": "Plane-wave PAW DFT in our DFT code. rev-vdW-DF2 made the structures and vibrations, from starts that learned potentials proposed, and r²SCAN+rVV10, optB88-vdW and RPBE are single points on those structures. optB88-vdW is close kin to rev-vdW-DF2, so their agreement shows little, and RPBE has no dispersion, so it binds large fragments too weakly. A star marks what is adsorbed. Each fragment is alone in its cell on a clean face, where a film that grows is crowded and rough. Energies are electronic, with no zero-point energy unless they say so. The slab is Cu64, with its lowest 32 atoms held, in a cell of 0.90 nm² by 22.5 Å, with a dipole correction. Its k-mesh is 2×2 shifted for structures and 4×4 shifted for energies, which are extrapolated from a Gaussian smearing of 0.2 eV. Each energy had a search for lower electronic states. rev-vdW-DF2's also tested for a magnet, and the other methods have spin only where it found one. Wavenumbers are with the slab held still, so by the reduced mass the stretch of a bond to one of its atoms is too low, by up to about half where that atom is much the lighter. Reactants and products are each at their lowest found, and apart, from runs that aren't among those timed here. Atoms count as bonded within 1.22 times the sum of their covalent radii plus 0.1 Å, and hollows of different stacking aren't told apart.", "search": "The learned potential PET-MAD began 18 scans and 40 guesses with the bonds half made, and refined the lowest, which it also tried at 24 other places. Another learned potential climbed from 32 copies of the lowest tops. DFT tried 3 of the lowest paths, and a lower one may exist. Moves between sites and conformers are taken to be faster than the step. One calculator jumped between all these structures, which is the likely cause of any warning on its trajectory's energy.", "known_errors": ["Against 15 barriers of small molecules on Ru, Rh, Ir and NiAl, derived from measurements (three are those of functionals that match molecular beams, one of them RPBE), the mean absolute error was 0.41 eV (46% of the mean size) in rev-vdW-DF2, 0.50 (55%) in r²SCAN+rVV10, 0.35 (39%) in optB88-vdW and 0.16 (18%) in RPBE. On average rev-vdW-DF2 put the 7 from the gas 0.56 eV (77%) too low, the 5 splittings on the surface 0.29 eV (31%) too low and the 3 recombinations 0.28 eV (22%) too high. In rev-vdW-DF2, 29 differences between them of over 0.2 eV (0.87 on average) were 58% off, and 86% had the right sign. So rev-vdW-DF2 missed our pass mark (0.2 eV and 25%, with differences under 50% off and 85% right in sign). RPBE met it. Trends between faces are barely tested. No measured case had a halogen, a precursor or a large ligand, or was on Mo or a silicide.", "A random 162 steps were searched again on PET-MAD alone, about three times as hard and from another seed. In rev-vdW-DF2 its top was over 0.1 eV lower (about 14% of a typical barrier) in 24, and that much higher in 11. Only 10 of the lower ones were converged saddles that lead to the products, and those were at most 0.5 eV lower.", "As a test of the program alone, VASP made r²SCAN+rVV10 single points on the same structures for 1099 steps of smaller fragments without spin. Its barriers differed from our DFT code's by a mean 0.004 eV (0.6% of their mean size), and by at most 0.03."], "outcome": "The top is a saddle that was converged on DFT's forces, with a negative curvature along its mode. DFT relaxations from its two sides gave the structures before and after it. Those could stop at 0.05 eV/Å, so either may be a shelf and no true minimum.", "top_above_the_reactants_eV": {"rev-vdW-DF2": 0.94, "r²SCAN+rVV10": 0.93, "optB88-vdW": 1.0, "RPBE": 1.01, "range": "0.08 eV, 8% of their mean size (0.07 eV without RPBE)"}, "reaction_energy_eV": {"rev-vdW-DF2": 0.42, "r²SCAN+rVV10": 0.36, "optB88-vdW": 0.44, "RPBE": 0.44, "range": "0.08 eV, 19% of their mean size (0.08 eV without RPBE)", "signs": "agree"}, "rates": {"about": "By transition-state theory, at kT/h over the highest in free energy of the top and the two sides, with no tunnelling, diffusion or count of equivalent paths. Where two fragments meet, a constant is per site, and is to be multiplied by both coverages. The adsorbate's atoms vibrate harmonically on a rigid slab, with imaginary modes and those under 50 cm⁻¹ raised to that, which understates the entropy of what is loosely bound.", "°C": [200, 300, 400], "forward": {"rev-vdW-DF2_zero_point_change_to_the_top_eV": -0.1, "rev-vdW-DF2_prefactor_over_the_top_at_300_°C_per_s": "2.9e+12", "log10_rate_constant_per_s": {"rev-vdW-DF2": [3.5, 5.1, 6.2], "r²SCAN+rVV10": [3.6, 5.2, 6.3], "optB88-vdW": [2.9, 4.6, 5.8], "RPBE": [2.8, 4.5, 5.7], "range": [0.8, 0.7, 0.6], "range_without_RPBE": [0.7, 0.6, 0.5]}}, "backward": {"rev-vdW-DF2_zero_point_change_to_the_top_eV": -0.03, "rev-vdW-DF2_prefactor_over_the_top_at_300_°C_per_s": "1.1e+13", "log10_rate_constant_per_s": {"rev-vdW-DF2": [7.7, 8.7, 9.3], "r²SCAN+rVV10": [7.2, 8.3, 9.0], "optB88-vdW": [7.4, 8.4, 9.2], "RPBE": [7.3, 8.3, 9.1], "range": [0.5, 0.4, 0.3], "range_without_RPBE": [0.5, 0.4, 0.3]}}}, "in_rev-vdW-DF2": {"apart": {"CH2*": "C to 3 Cu", "CH*": "C to 3 Cu", "H*": "H to 3 Cu"}, "along_the_path": {"before": {"eV_against_the_top_on_the_structures_mesh": -0.98, "parting_C1–H2_Å": 1.1, "bonded": "C to 3 Cu"}, "top": {"eV_against_the_top_on_the_structures_mesh": 0.0, "parting_C1–H2_Å": 1.83, "bonded": "C to 3 Cu; H to 2 Cu"}, "after": {"eV_against_the_top_on_the_structures_mesh": -0.36, "parting_C1–H2_Å": 2.8, "bonded": "C to 3 Cu; H to 3 Cu"}}, "at_the_top": {"bonds_to_the_slab_Å": {"C1–Cu(s)": [1.9, 1.93, 1.97], "H2–Cu(s)": [1.6, 1.82]}, "own_bonds_Å": {"C1–H3": 1.1}, "bader_charge_e": -0.61, "bader_charges_e": {"C1": -0.56, "H2": -0.13, "H3": 0.08}, "work_function_eV": {"clean": 5.02, "with_it": 4.88}, "d_band_centre_of_the_bonded_atoms_when_clean_eV": -2.44, "largest_move_of_a_slab_atom_Å": 0.16, "wavenumbers_cm-1": "812i 290 433 521 595 626 832 1375 3029", "structure_Å": "C1 0.00 0.00 1.23; H2 1.83 0.02 1.16; H3 0.03 -0.06 2.33; Cu(s) -1.38 0.87 0.13; Cu(s) -0.21 -1.47 0.04; Cu(s) 1.17 0.98 0.06; Cu(s) 2.38 -1.31 0.05"}}, "run_times": ["a search for a fragment's poses with the learned potential PET-MAD (67 atoms): 121 s on 16 vCPUs (Intel Xeon).", "a search for a step's saddles with the learned potential PET-MAD (67 atoms): 396 s on 16 vCPUs (AMD EPYC).", "rev-vdW-DF2 search for a saddle and its ends in our DFT code, with the learned potential PET-MAD choosing the steps (67 atoms): 508 s on 16 vCPUs (AMD EPYC).", "rev-vdW-DF2 relaxation of a slab in our DFT code (64 atoms): 33 s on 16 vCPUs (AMD EPYC).", "rev-vdW-DF2 single point on a slab in our DFT code, with a search for lower electronic states, 3 runs (64 to 67 atoms): 61 to 1,319 s each on 16 vCPUs (AMD EPYC, Intel Xeon).", "r²SCAN+rVV10 single point on a slab in our DFT code, with a search for lower electronic states, 2 runs (64 to 67 atoms): 156 to 461 s each on 16 vCPUs (AMD EPYC, Intel Xeon).", "optB88-vdW single point on a slab in our DFT code, with a search for lower electronic states, 2 runs (64 to 67 atoms): 51 to 53 s each on 16 vCPUs (AMD EPYC).", "RPBE single point on a slab in our DFT code, with a search for lower electronic states, 2 runs (64 to 67 atoms): 42 to 217 s each on 16 vCPUs (AMD EPYC, Intel Xeon).", "searches for saddles and their ends with a learned potential, and not DFT (67 atoms): 16 s on one shared H100.", "rev-vdW-DF2 force constants of an adsorbate by finite differences in our DFT code (67 atoms): 723 s on 16 vCPUs (Intel Xeon)."]}